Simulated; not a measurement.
{"formula": "PbTe", "space_group": "Fm-3m", "property": "relaxed structure and ground state", "method": {"name": "PBE0", "program": "dft", "in_general": "The crystal is relaxed with density functional theory in a plane-wave PAW code, using PBE0, a hybrid functional with a quarter of exact exchange, with spin. DFT starts from a learned potential's guess (PET-MAD or PET-OMat) where that lies near the starting structure, and from the starting structure too where the guess goes far. A few collinear magnetic orders are tried wherever a moment survives, and the relaxation keeps the starting symmetry unless such an order lowers it. All this is at 0 K, for perfectly ordered crystals, without zero-point energy, spin–orbit coupling, a Hubbard U or long-range dispersion forces. Here r²SCAN relaxes each crystal first and searches its magnetic orders. PBE0 then relaxes it again on a coarser k-mesh, and its energy is corrected to the usual mesh by the change that r²SCAN shows between the two. In HSE06, where we tested it, that leaves an error of about 2 meV per atom in an insulator, and up to 20 in a metal. Where both functionals give a crystal no moments and a gap of over 0.15 eV, and r²SCAN shows that the coarser mesh displaces its structure, that is corrected in the same way.", "caveats": ["PBE0 is meant for wide gaps. In our tests, those that it put under 5 eV were 0.5 eV too wide on average, though ZnO's and AgCl's were a little too narrow.", "Spin–orbit coupling, which is left out, may narrow this gap. In our tests on 186 insulators with lead, pooled over methods from PBE and r²SCAN to hybrids and G₀W₀, it took 0.3 eV off the gap in the median, and up to 1.4."]}, "structure": {"cell": {"a": 6.515}, "sites": [["Pb", "4a", 0, 0, 0], ["Te", "4b", 0.5, 0.5, 0.5]], "relaxed_in": "PBE0", "starting_structure": "a measured one from the Crystallography Open Database", "before_relaxation": {"space_group": "Fm-3m", "cell": {"a": 6.454}, "sites": [["Pb", "4a", 0, 0, 0], ["Te", "4b", 0.5, 0.5, 0.5]]}}, "values": {"volume_Å3_per_atom": 34.57, "density_g_per_cm3": 8.04, "formation_energy_eV_per_atom": -0.485, "band_gap_eV": 1.72, "least_direct_gap_eV": 1.72, "magnetic_order": "none"}, "measured": ["Measured at 298 K: a = 6.454 Å (Noda et al., Acta Crystallographica C, 1987; COD 9011358). The relaxed volume is 2.9% larger."], "notes_on_the_results": {"notes": ["Relaxed PbTe: space group Fm-3m, 2 atoms in the primitive cell, 34.57 Å³ per atom, 8.04 g/cm³", "Neighbours: Pb has 6 Te at 3.26 Å [PbTe₆ octahedron]. Te has 6 Pb at 3.26 Å.", "Formation energy: −0.485 eV per atom, from fcc Pb (space group Fm-3m) and trigonal Te (space group P3_121).", "Magnetism: no moments.", "r²SCAN had relaxed the crystal to 34.90 Å³ per atom.", "Band gap (PBE0): 1.72 eV, direct, at L. Spin–orbit coupling, which is left out, may narrow this gap. In our tests on 186 insulators with lead, pooled over methods from PBE and r²SCAN to hybrids and G₀W₀, it took 0.3 eV off the gap in the median, and up to 1.4. On this structure r²SCAN's gap is 1.07 eV, and direct. PBE0 is meant for wide gaps. In our tests, those that it put under 5 eV were 0.5 eV too wide on average, though ZnO's and AgCl's were a little too narrow."]}, "run_times": {"this_calculation": ["r²SCAN single point, 4 runs (2 atoms): from 1 s to 7 s (both of those: 8×8×8 k-mesh) on 4 vCPUs (Intel Xeon), summing to 11 s.", "r²SCAN relaxation (2 atoms, 5×5×5 k-mesh, 4 steps): 5 s on 4 vCPUs (Intel Xeon).", "PBE0 relaxation (2 atoms, 4×4×4 k-mesh, 3 steps): 9 s on 16 vCPUs (Intel Xeon).", "r²SCAN single point with band energies, 2 runs (2 atoms, 5×5×5 k-mesh): 5 s (bands at 13 k-points) and 6 s (bands at 47 k-points) on 4 vCPUs (Intel Xeon).", "PBE0 single point with band energies (2 atoms, 6×6×6 k-mesh, bands at 1 k-point): 7 s on 16 vCPUs (Intel Xeon).", "Together these used 6.1 vCPU-minutes."]}}